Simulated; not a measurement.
{"formula": "Y6BiTe5", "space_group": "C2/m", "property": "plasma frequency and Fermi velocity", "method": {"name": "r²SCAN+rVV10", "program": "The DFT code and BoltzTraP2 26.3.1", "known_error": "In our tests on 28 metals, its plasma frequencies missed the measured ones by 13% in the median and were mostly too high, most of all in the magnets Fe and FeSn, at 1.7 and 2.6 times the measured."}, "notes": ["BoltzTraP2 interpolated the bands from 11263 irreducible k-points. The sums over the Fermi surface are at 300 K, without spin–orbit coupling. The plasma frequency is Drude's, unscreened. All electrons are taken to have one mean free path λ, which isn't calculated. Correlations that make electrons heavier are left out."], "structure": {"cell": {"a": 7.567, "b": 13.097, "c": 7.525, "beta": 109.57}, "sites": [["Y", "4i", 0.2501, 0, 0.7477], ["Y", "8j", 0.2498, 0.3336, 0.7485], ["Bi", "2a", 0, 0, 0], ["Te", "2d", 0, 0.5, 0.5], ["Te", "4g", 0, 0.3332, 0], ["Te", "4h", 0, 0.1667, 0.5]], "relaxed_in": "r²SCAN+rVV10", "starting_structure": "a calculated one from the Alexandria database"}, "values": {"plasma_frequency_eV": 4.6, "rms_fermi_velocity_1e5_m_per_s": 6.75, "resistivity_times_mean_free_path_1e-16_ohm_m2": 16.6, "lowest_plasma_frequency_eV": 4.33, "highest_plasma_frequency_eV": 4.76, "resistivity_times_mean_free_path_along_best_axis_1e-16_ohm_m2": 15.7, "resistivity_times_mean_free_path_along_worst_axis_1e-16_ohm_m2": 18.1}, "ground_state": {"method": "r²SCAN+rVV10", "program": "dft", "energy_above_hull_meV_per_atom": 25, "magnetic_order": "none"}, "notes_on_the_results": {"notes": ["The plasma frequency is 4.76 eV at 19° from the normal to the bc plane, 4.70 along b and 4.33 at 19° from c, with a root mean square of 4.60. On their own k-mesh, these sums have 0.52 states per eV and atom at the Fermi level.", "The resistivity times λ is 15.7 × 10⁻¹⁶ Ω m² at 13° from [101], 16.1 along b and 18.1 at 13° from [10−1], with a harmonic mean of 16.6."]}, "run_times": {"this_property": ["r²SCAN+rVV10 single point with band energies, 19 runs (12 atoms, 135 k-points): from 14 s (bands at 68 k-points) to 97 s (bands at 1,609 k-points) on 16 vCPUs (AMD EPYC), summing to 19 min.", "BoltzTraP2, band interpolation and Boltzmann transport, 4 runs (12 atoms): from 4 s (7 bands, 68 irreducible k-points) to 9 s (8 bands, 1,241 irreducible k-points) on 4 vCPUs (AMD EPYC), summing to 24 s.", "BoltzTraP2, band interpolation and Boltzmann transport, 2 runs (12 atoms, 8 bands): 50 s (4,069 irreducible k-points) and 6.3 min (11,263 irreducible k-points) on 32 vCPUs (AMD EPYC).", "Together these used 8.8 vCPU-hours."]}}